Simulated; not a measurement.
{"formula": "AgZn5Al4", "space_group": "C2/m", "property": "electric field gradients and quadrupole couplings", "method": {"name": "r²SCAN", "program": "dft", "known_error": "In our tests on 74 crystals, 83 quadrupole couplings of various elements lay typically 10% from the measured ones, and within 25% four times in five, though small ones can be far off."}, "notes": ["The gradients are for atoms at rest. Vzz is the tensor's principal value of largest size. A coupling is the size of eQVzz/h, for the isotope's tabulated quadrupole moment Q (Stone, IAEA, INDC(NDS)-0833, 2021). A site's number counts its element's sites in the structure's order."], "caution": "Some of these results are doubtful; see the notes after them.", "values": {"sites": {"Ag": {"Vzz_1e21_V_per_m2": -3.26, "asymmetry": 0.85}, "Zn1": {"Vzz_1e21_V_per_m2": -0.85, "asymmetry": 0.37, "isotope": "67Zn", "quadrupole_coupling_size_MHz": 2.5, "highest_NQR_line_MHz": 0.732}, "Zn2": {"Vzz_1e21_V_per_m2": -3.18, "asymmetry": 0.05, "isotope": "67Zn", "quadrupole_coupling_size_MHz": 9.38, "highest_NQR_line_MHz": 2.81}, "Zn3": {"Vzz_1e21_V_per_m2": -2.6, "asymmetry": 0.04, "isotope": "67Zn", "quadrupole_coupling_size_MHz": 7.68, "highest_NQR_line_MHz": 2.3}, "Al1": {"Vzz_1e21_V_per_m2": -0.3, "asymmetry": 0.39, "Vzz_axis": "at 19° to its shortest bond (to Zn)", "isotope": "27Al", "quadrupole_coupling_size_MHz": 1.08, "highest_NQR_line_MHz": 0.315}, "Al2": {"Vzz_1e21_V_per_m2": -0.78, "asymmetry": 0.63, "Vzz_axis": "at 34° to its shortest bond (to Zn)", "isotope": "27Al", "quadrupole_coupling_size_MHz": 2.78, "highest_NQR_line_MHz": 0.781}}}, "structure": {"cell": {"a": 14.505, "b": 2.865, "c": 7.858, "beta": 109.44}, "sites": [["Ag", "2a", 0, 0, 0], ["Zn", "2c", 0, 0, 0.5], ["Zn", "4i", 0.2002, 0, 0.6011], ["Zn", "4i", 0.3998, 0, 0.2062], ["Al", "4i", 0.2016, 0, 0.1002], ["Al", "4i", 0.399, 0, 0.6938]], "relaxed_in": "r²SCAN", "starting_structure": "a calculated one from the Alexandria database"}, "ground_state": {"method": "r²SCAN", "program": "dft", "energy_above_hull_meV_per_atom": 46, "magnetic_order": "none"}, "notes_on_the_results": {"notes": ["At Al1, a coarser mesh of k-points changes the gradient by 14%.", "By Löwdin's projections, Al1's p orbital along the axis of Vzz holds 1.05 electrons, and the two across it 0.79 each on average; Al2's p orbital along the axis of Vzz holds 1.08 electrons, and the two across it 0.88 each on average. These counts move charge from anions to cations, so they compare only between sites with like neighbours, and to about 0.03 electron. In our tests such counts followed large changes of a gradient, but not always those of about 10%.", "At Ag, Zn1, Zn2 and Zn3, a coarser mesh of k-points may change the gradient by up to a quarter, or by 0.04 × 10²¹ V/m² where it is small.", "Where the asymmetry is near 1, Vzz's sign and axis say little."]}, "run_times": {"this_property": ["r²SCAN single point with electric field gradients, 2 runs (10 atoms): 22 s (1,344 k-points) and 33 s (2,700 k-points) on 16 vCPUs (AMD EPYC).", "r²SCAN single point (10 atoms, 648 k-points): 14 s on 16 vCPUs (AMD EPYC).", "Together these used 18 vCPU-minutes."]}}